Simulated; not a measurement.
{"formula": "CdZnTe2", "space_group": "P-4m2", "property": "second-order optical susceptibility", "method": {"name": "r²SCAN perturbation theory to third order, for the electrons at low frequency with the ions held, on the structure from r²SCAN+rVV10", "program": "The DFT code, with our own scripts for the figures over directions", "known_error": "In our tests on CdTe, ZnGeP₂, GaAs and ZnO, whose gaps in r²SCAN are under 1.5 eV, the largest entries were 1.2, 1.2, 1.35 and 3.2 times those measured with infrared light (ZnO's by Zu et al., arXiv:2304.14532), and a smaller entry was far rougher."}, "notes": ["The response has local fields but no excitons, and keeps r²SCAN's own gap, which is about 1.4 eV on its k-mesh, though a mesh can miss the band edges.", "d is half of χ⁽²⁾, in Voigt's notation with x, y and z along a, b and c. Symmetry, and Kleinman's at low frequency, gives the entries that aren't listed, and all change sign in the inverted crystal.", "A powder's d is Kurtz and Perry's root mean square over orientations, which ignores phase matching. The largest d is a size, without its sign.", "A direction in square brackets is a lattice vector's.", "The values leave out spin–orbit coupling.", "The remaining notes are on the crystal's structure and ground state.", "The gap in r²SCAN+rVV10 is typically 20 to 30% too narrow, by our tests.", "With spin–orbit coupling a gap in r²SCAN+rVV10 is usually too narrow, so it needn't be nearer the real one than the gap without."], "structure": {"cell": {"a": 4.436, "c": 6.346}, "sites": [["Cd", "1a", 0, 0, 0], ["Zn", "1c", 0.5, 0.5, 0.5], ["Te", "2g", 0, 0.5, 0.2705]], "relaxed_in": "r²SCAN+rVV10", "starting_structure": "an ordered model of a disordered alloy, made by putting other elements into a structure from the Materials Project or the Crystallography Open Database and relaxing it with the learned potential PET-OMat"}, "values": {"powder_d_pm_per_V": 51.3, "largest_d_with_pump_and_harmonic_polarised_alike_pm_per_V": 70.0, "light_polarised_for_that_d": "along [201]", "d_pm_per_V": {"d31": -60.6}, "refractive_indices_for_light_polarised": {"across c": 2.773, "along c": 2.781}, "miller_ratio_pm_per_V": 0.17}, "ground_state": {"method": "r²SCAN+rVV10", "program": "dft", "energy_above_hull_meV_per_atom": 12, "magnetic_order": "none"}, "notes_on_the_results": {"notes": ["Miller's ratio is the powder's d over the cube of the mean linear susceptibility. The run bounds its own numerical error at 0.01 pm/V in an entry of d.", "The remaining notes are on the crystal's structure and ground state.", "Another structure of this formula, one from the Materials Project in space group I-42d, lies 8 meV per atom below the crystal."]}, "run_times": {"this_property": ["r²SCAN DFPT Raman tensors and χ⁽²⁾ with their ground state (4 atoms, 100 k-points, 1,960-point k-mesh for the density and further k-points of its own for the field's response): 2.5 min on 16 vCPUs (AMD EPYC)."]}}